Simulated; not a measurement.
{"material": "Cr(110) on BaO(001) (rock salt structure)", "family": "metal films on oxides and halides", "design": {"metal": "Cr(110)", "substrate": "BaO(001)"}, "interface": "Cr(110) on BaO(001) (rock salt structure)", "metal_structure": "bcc", "model": "A clean film on a clean face, at 0 K. It is strained to a common cell with at least six of its atoms to a layer, and never to a smaller one or a multiple of that, even where the two lattices match, so it usually meets the face at many different sites. The work of adhesion is the work to part them, or twice the metal's surface energy if that is less. The contact angle follows from it by the Young–Dupré equation.", "method": "r²SCAN+rVV10 with PAW at 450 eV, in our DFT code. The learned potential PET-MAD searched for the face's reconstruction and the film's placing, and DFT relaxed the lowest that it found, with the ceramic's lower half held and the film's outer layers rigid. There is no dipole correction. Each material's crystal and surface energy, and an insulator's band edges, were calculated once beforehand, and aren't among this design's timed runs.", "check_against_measurements": {"summary": "The work of adhesion was compared with published wetting, mostly read at second hand (Harding 1970, Ogino 1973, Li 1992, Gladkikh 2015, and others). Nearly all is of liquid drops, whose works were divided by 0.78, the median ratio of the liquids' measured tensions to the calculated surface energies. On 46 pairs, changes were 0.73 J/m² off, against 0.84 for predicting none, but changes of substrate alone were no better than predicting none, and Fe, Co and Ni on silica came out about 1 J/m² too low. So the least change is supported only for a change of metal. A single contact angle, fitted to all pairs, does better, at 0.60. Pairs that reacted in the laboratory were left out, though some are allowed here, such as Ti on MgO. The angle was not scored, and the height and the barrier are unchecked. Three pairs that were found later, on Y₂O₃ and BaTiO₃, were missed by 0.4 to 0.6 J/m², and leave those figures nearly as they are. Only 16 of the listed crystals were compared, so the rest are unchecked, as are films of Sb, Bi and compounds.", "properties": {"work of adhesion": {"bar": "missed, with an error in a change of 0.73 J/m² where at most 0.45 was allowed, and 73% of signs right where 80% were needed", "least_change_taken_as_resolved": "0.8 J/m²"}}, "failed": {"a work of adhesion's change between two substrates": "an error in a change of 0.68 J/m², against a bar of 0.45 and 0.60 for predicting no change"}}, "warnings": ["A barrier below about 1 eV may be no barrier at all, since r²SCAN's Fermi level stops near its own conduction edge, which lies up to 0.8 eV below HSE06's.", "This method makes chromium far too magnetic, with 2.4 to 2.8 μB inside test films and a lattice constant of 2.945 Å in our DFT code, and 2.7 μB and 2.950 Å for the crystal in VASP, against a measured 0.62 μB and 2.884 Å (as quoted by Harris-Lee et al. 2021, arXiv:2103.02532). Held nonmagnetic, in cells of other strains, its surface energy was a quarter higher, and its work to part about 0.1 J/m² higher on three oxides and 1.0 higher on one nitride. So its values needn't be real chromium's.", "The pair was screened for reactions by a potential with no spin, which can miss this metal's."], "caution": "Some of these results are doubtful; see the notes after them.", "work_of_adhesion_J_per_m2": 1.0, "work_to_part_J_per_m2": 1.0, "work_to_part_before_sides_relax_J_per_m2": 2.02, "work_to_part_by_PET_MAD_J_per_m2": 0.98, "given_back_as_sides_relax_J_per_m2": {"film": 0.57, "ceramic": 0.45}, "contact_angle_degrees": 133, "metal_surface_energy_J_per_m2": 3.13, "ceramic_surface_energy_mean_of_both_faces_J_per_m2": 0.56, "first_layer_above_highest_ceramic_atom_angstrom": 2.46, "first_layer_to_nearest_ceramic_atom": {"Cr–Ba": {"least_angstrom": 3.02, "mean_angstrom": 3.27, "film_atoms": 12, "film_atoms_near_the_least": 9, "near_means_within_angstrom": 0.35}, "Cr–O": {"least_angstrom": 1.98, "mean_angstrom": 3.04, "film_atoms": 12, "film_atoms_near_the_least": 4, "near_means_within_angstrom": 0.35}}, "in_the_top_angstrom_of_a_cell_of_the_bare_face": "1 Ba and 1 O", "area_angstrom2": 76.1, "film_principal_strains": [0.0473, -0.0126], "angle_as_laid_between_film_shortest_in_plane_bond_and_face_shortest_repeat_degrees": 7.1, "k_mesh": [3, 3, 1], "electron_barrier_with_HSE06_edges_eV": 0.26, "ceramic_HSE06_gap_on_its_mesh_eV": 3.27, "barrier_range_over_the_middle_atoms_eV": 1.06, "barrier_definition": "The bulk's HSE06 conduction edge, lined up on the electrostatic potential at the slab's middle atoms, less the slab's r²SCAN+rVV10 Fermi level. The range is the span of those atoms' line-ups. That span is between single sites of a thin, relaxed slab, and isn't the mean's error. In 173 test designs the innermost atoms alone moved the mean by at most about 0.25 eV.", "bulk_HSE06_and_r2SCAN_edges_seconds_on_16_CPUs": 16, "structure_relaxed_by_PET_MAD": {"cell_angstrom": [[3.902, 7.803, 0.0], [-7.803, 3.902, 0.0], [0.0, 0.0, 25.319]], "elements": ["Ba", "Ba", "Ba", "Ba", "Ba", "O", "O", "O", "O", "O", "Ba", "Ba", "Ba", "Ba", "Ba", "O", "O", "O", "O", "O", "Ba", "Ba", "Ba", "Ba", "Ba", "O", "O", "O", "O", "O", "Cr", "Cr", "Cr", "Cr", "Cr", "Cr", "Cr", "Cr", "Cr", "Cr", "Cr", "Cr", "Cr", "Cr", "Cr", "Cr", "Cr", "Cr", "Cr", "Cr", "Cr", "Cr", "Cr", "Cr", "Cr", "Cr", "Cr", "Cr", "Cr", "Cr", "Cr", "Cr", "Cr", "Cr", "Cr", "Cr", "Cr", "Cr", "Cr", "Cr", "Cr", "Cr", "Cr", "Cr", "Cr", "Cr", "Cr", "Cr"], "positions_angstrom": [[-1.952, 5.848, 5.5], [-1.952, 9.75, 5.5], [-5.854, 5.848, 5.5], [1.949, 5.848, 5.5], [-1.952, 1.947, 5.5], [-3.928, 7.787, 5.596], [3.875, 7.787, 5.596], [-0.027, 3.886, 5.596], [-0.027, 7.787, 5.596], [-3.928, 3.886, 5.596], [-3.902, 3.902, 8.231], [-3.902, 7.803, 8.231], [0.0, 0.0, 8.231], [0.0, 3.902, 8.231], [0.0, 7.803, 8.231], [-1.951, 5.852, 8.231], [-1.951, 9.754, 8.231], [-5.852, 5.852, 8.231], [1.951, 5.852, 8.231], [-1.951, 1.951, 8.231], [-1.736, 5.89, 11.093], [-1.89, 9.676, 11.214], [-5.846, 5.841, 11.21], [1.905, 5.91, 11.209], [-2.151, 1.892, 11.095], [-3.729, 7.593, 11.605], [-7.963, 4.084, 11.598], [-0.172, 3.668, 11.609], [-0.002, 7.805, 10.707], [-3.716, 4.115, 11.615], [-4.098, 11.874, 13.397], [-2.209, 16.24, 14.112], [-7.054, 13.615, 14.089], [-4.633, 17.581, 14.086], [-9.482, 14.954, 14.115], [-7.597, 19.308, 13.404], [-1.936, 13.65, 14.128], [-3.897, 9.742, 14.064], [-4.112, 15.376, 13.431], [-6.501, 11.061, 14.107], [-7.575, 15.825, 13.436], [-9.08, 12.329, 14.106], [-3.247, 14.27, 15.805], [-5.186, 10.443, 15.869], [-5.847, 15.596, 15.727], [-7.796, 11.693, 15.883], [-8.443, 16.923, 15.803], [-10.407, 12.939, 15.869], [-2.938, 11.714, 15.866], [-0.948, 15.575, 15.867], [-5.504, 13.048, 15.806], [-3.585, 16.871, 15.871], [-8.106, 14.319, 15.869], [-6.187, 18.141, 15.803], [-4.221, 12.341, 17.736], [-2.27, 16.243, 17.736], [-6.822, 13.642, 17.736], [-4.871, 17.544, 17.736], [-9.423, 14.942, 17.736], [-7.472, 18.844, 17.736], [-1.945, 13.642, 17.736], [-3.896, 9.74, 17.736], [-4.546, 14.942, 17.736], [-6.497, 11.041, 17.736], [-7.147, 16.243, 17.736], [-9.098, 12.341, 17.736], [-3.246, 14.292, 19.819], [-5.196, 10.391, 19.819], [-5.847, 15.593, 19.819], [-7.797, 11.691, 19.819], [-8.448, 16.893, 19.819], [-10.398, 12.992, 19.819], [-2.92, 11.691, 19.819], [-0.97, 15.593, 19.819], [-5.521, 12.992, 19.819], [-3.571, 16.893, 19.819], [-8.123, 14.292, 19.819], [-6.172, 18.194, 19.819]]}, "structure_relaxed_by_DFT": {"cell_angstrom": [[3.902, 7.803, 0.0], [-7.803, 3.902, 0.0], [0.0, 0.0, 25.319]], "elements": ["Ba", "Ba", "Ba", "Ba", "Ba", "O", "O", "O", "O", "O", "Ba", "Ba", "Ba", "Ba", "Ba", "O", "O", "O", "O", "O", "Ba", "Ba", "Ba", "Ba", "Ba", "O", "O", "O", "O", "O", "Cr", "Cr", "Cr", "Cr", "Cr", "Cr", "Cr", "Cr", "Cr", "Cr", "Cr", "Cr", "Cr", "Cr", "Cr", "Cr", "Cr", "Cr", "Cr", "Cr", "Cr", "Cr", "Cr", "Cr", "Cr", "Cr", "Cr", "Cr", "Cr", "Cr", "Cr", "Cr", "Cr", "Cr", "Cr", "Cr", "Cr", "Cr", "Cr", "Cr", "Cr", "Cr", "Cr", "Cr", "Cr", "Cr", "Cr", "Cr"], "positions_angstrom": [[-1.952, 5.848, 5.5], [-1.952, 9.75, 5.5], [-5.854, 5.848, 5.5], [1.949, 5.848, 5.5], [-1.952, 1.947, 5.5], [-3.928, 7.787, 5.596], [3.875, 7.787, 5.596], [-0.027, 3.886, 5.596], [-0.027, 7.787, 5.596], [-3.928, 3.886, 5.596], [-3.902, 3.902, 8.231], [-3.902, 7.803, 8.231], [0.0, 0.0, 8.231], [0.0, 3.902, 8.231], [0.0, 7.803, 8.231], [-1.951, 5.852, 8.231], [-1.951, 9.754, 8.231], [-5.852, 5.852, 8.231], [1.951, 5.852, 8.231], [-1.951, 1.951, 8.231], [-1.745, 5.882, 10.932], [-1.947, 9.693, 11.105], [-5.852, 5.848, 11.025], [1.944, 5.907, 11.106], [-2.158, 1.915, 10.932], [-3.767, 7.657, 11.334], [-7.94, 4.039, 11.332], [-0.136, 3.685, 11.325], [-0.007, 7.804, 10.686], [-3.765, 4.11, 11.329], [-4.152, 12.145, 13.304], [-2.265, 16.276, 14.077], [-6.758, 13.649, 14.013], [-4.941, 17.551, 14.012], [-9.436, 14.924, 14.077], [-7.551, 19.056, 13.306], [-1.951, 13.649, 14.047], [-3.9, 9.748, 14.06], [-4.358, 15.137, 13.266], [-6.517, 11.058, 14.041], [-7.342, 16.066, 13.269], [-9.084, 12.338, 14.039], [-3.28, 14.289, 15.975], [-5.19, 10.422, 16.041], [-5.85, 15.6, 15.933], [-7.801, 11.698, 16.052], [-8.42, 16.911, 15.974], [-10.411, 12.974, 16.041], [-2.928, 11.706, 16.019], [-0.968, 15.591, 16.019], [-5.479, 13.01, 15.976], [-3.601, 16.888, 16.039], [-8.099, 14.311, 16.039], [-6.221, 18.188, 15.975], [-4.224, 12.348, 18.088], [-2.273, 16.25, 18.088], [-6.825, 13.649, 18.088], [-4.874, 17.55, 18.088], [-9.426, 14.949, 18.088], [-7.475, 18.851, 18.088], [-1.948, 13.648, 18.088], [-3.899, 9.747, 18.088], [-4.549, 14.949, 18.088], [-6.5, 11.048, 18.088], [-7.15, 16.25, 18.088], [-9.101, 12.348, 18.088], [-3.249, 14.299, 20.171], [-5.199, 10.397, 20.171], [-5.85, 15.599, 20.171], [-7.8, 11.698, 20.171], [-8.451, 16.9, 20.171], [-10.402, 12.998, 20.171], [-2.923, 11.698, 20.171], [-0.973, 15.599, 20.171], [-5.524, 12.998, 20.171], [-3.574, 16.9, 20.171], [-8.126, 14.299, 20.171], [-6.175, 18.2, 20.171]]}, "notes_on_the_results": {"warnings": ["The ceramic's top, from which the height is taken, is at its highest O, and 0.38 Å above the bare face's. Of the atoms in its outer 1 Å, 4 of 5 O have risen by 0.46 to 0.47 Å, 2 of 5 Ba have risen by 0.15 Å and 1 of 5 O has sunk by 0.18 Å. The rest have kept their heights within 0.1 Å."]}, "run_times": ["search of a film's placings with PET-MAD (78 atoms): 67 s on 16 vCPUs (AMD EPYC).", "r²SCAN+rVV10 relaxation of a slab in our DFT code, 6 runs (30 to 78 atoms): 49 to 991 s each on 16 vCPUs (AMD EPYC, Intel Xeon).", "r²SCAN+rVV10 levels of a slab in our DFT code (78 atoms): 124 s on 16 vCPUs (AMD EPYC)."]}